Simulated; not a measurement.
{"material": "monolayer MoTe₂ on PtTe₂", "family": "contacts to monolayer semiconductors", "design": {"channel": "MoTe2", "contact": "PtTe2", "face": null}, "system": "monolayer MoTe₂ on PtTe₂", "channel": "MoTe₂", "contact": "PtTe₂", "contact_structure": "1T", "contact_face": "(0001)", "method": "One unstrained sheet on a slab of the contact, relaxed in r²SCAN+rVV10 by our DFT code, with 0.1 eV of Gaussian smearing, from a structure that the learned potential PET-MAD had chosen and relaxed. The free sheet's HSE06 band edges, with spin–orbit shifts from r²SCAN in VASP, are placed by the electrostatic potential at the sheet's innermost atoms. The values are the cells' weighted mean.", "check_against_measurements": {"summary": "Against published spectra of 18 monolayers on clean conductors (such as those of Bruix et al.), hole barriers were 0.20 eV off (root mean square, and 0.64 at worst), and the change from one channel to another 0.13 eV off, while three monolayer transistors' electron barriers (Xing et al. and Liu et al.) were 0.16 to 0.63 eV under the calculated ones. The change from one contact to another is much less sure: in those spectra it was 0.23 eV off, no better than predicting no change (0.20), and in devices, mostly of thicker flakes that were calculated as one sheet, it was 0.34 eV off against 0.42, a gain that rests on one laboratory's series, with only 5 of 14 large calculated changes measured at half their size or more. One more measured contact gave no result, as its relaxation didn't settle. A later comparison, with one spectrum each of MoSSe, WSSe, PtTe₂, phosphorene, arsenene and PbI₂ (such as that of Sakano et al.), was worse: their hole barriers were 0.38 eV off (0.73 for phosphorene), and a change of channel 0.41 eV, against 0.73 for predicting none. Beyond those, only the dichalcogenides of Mo and W, PtSe₂, InSe and GaSe were compared. The other properties, the metallic compounds and most of the other contacts weren't.", "properties": {"electron barrier": {"bar": "missed, with an error of 0.23 eV in a change of contact in spectra, against 0.20 for predicting no change, though it met the bar in devices and, over all the spectra, for a change of channel", "least_change_taken_as_resolved": "0.45 eV"}, "hole barrier": {"bar": "missed, with an error of 0.23 eV in a change of contact in spectra, against 0.20 for predicting no change, though it met the bar in devices and, over all the spectra, for a change of channel", "least_change_taken_as_resolved": "0.45 eV"}}, "failed": {"a barrier's change between two contacts, against spectra": "an error in a change of 0.23 eV, against a bar of 0.40 and 0.20 for predicting no change, though it beat that against devices"}}, "limits": "This is an ideal, clean and static contact to an undoped sheet, unlike a metal that is evaporated straight onto one. The free sheet's edges are moved rigidly, which leaves out the contact's screening of the gap and the mixing of their states. Barriers read from transistors can be far lower. Only pure Fe, Co and Ni have spin, and no charge density wave is looked for, though a contact's free top layer can relax into one. The sheet can shift one thin slab's work function by up to about 0.3 eV.", "definitions": "The electron barrier is the sheet's conduction edge less the Fermi level, and the hole barrier the Fermi level less its valence edge. The spacing is between the two facing planes of atoms. The work of separation parts the two without letting either relax.", "free_sheet": {"structure": "2H", "lattice_A": [3.539, 3.539], "ionisation_energy_eV": 5.079, "electron_affinity_eV": 3.703}, "values": {"electron_barrier_eV": 0.577, "hole_barrier_eV": 0.799, "work_function_of_slab_underside_eV": 4.387, "vacuum_level_change_on_adding_sheet_eV": -0.102, "rigid_work_of_separation_J_per_m2": 0.279, "spacing_between_outer_planes_A": 3.711}, "cells": [{"contact_thickness": "2 layers", "contact_strains": [0.0111, 0.0111], "area_A2": 43.38, "weight": 0.393, "values": {"electron_barrier_eV": 0.576, "hole_barrier_eV": 0.8, "work_function_of_slab_underside_eV": 4.396, "vacuum_level_change_on_adding_sheet_eV": -0.112, "rigid_work_of_separation_J_per_m2": 0.276, "spacing_between_outer_planes_A": 3.703}, "largest_force_eV_per_A": 0.005, "structure_from_learned_potential": {"cell_A": [[7.078, 0.0, 0.0], [-3.539, 6.129, 0.0], [0.0, 0.0, 29.414]], "symbols": ["Mo", "Te", "Te", "Mo", "Te", "Te", "Mo", "Te", "Te", "Mo", "Te", "Te", "Te", "Te", "Te", "Pt", "Pt", "Pt", "Te", "Te", "Te", "Te", "Te", "Te", "Pt", "Pt", "Pt", "Te", "Te", "Te"], "positions_A": [[2.562, 5.613, 20.618], [2.549, 7.65, 22.414], [2.547, 7.657, 18.808], [0.777, 8.668, 20.616], [0.784, 10.708, 22.413], [0.788, 10.703, 18.808], [6.088, 5.602, 20.62], [6.086, 7.645, 22.412], [6.076, 7.642, 18.823], [4.315, 8.673, 20.62], [4.327, 10.716, 22.411], [4.338, 10.724, 18.831], [0.005, -0.001, 15.212], [3.549, 2.065, 15.203], [-0.023, 4.087, 15.201], [1.175, 2.05, 13.851], [4.715, 4.094, 13.828], [1.176, 6.138, 13.853], [5.897, 2.043, 12.502], [2.346, 4.094, 12.5], [-1.178, 6.144, 12.5], [0.0, 0.0, 9.708], [3.539, 2.043, 9.708], [0.0, 4.086, 9.708], [1.18, 2.043, 8.362], [4.718, 4.086, 8.362], [1.18, 6.129, 8.362], [5.898, 2.043, 7.0], [2.359, 4.086, 7.0], [-1.18, 6.129, 7.0]]}, "structure_after_dft": {"cell_A": [[7.078, 0.0, 0.0], [-3.539, 6.129, 0.0], [0.0, 0.0, 29.414]], "symbols": ["Mo", "Te", "Te", "Mo", "Te", "Te", "Mo", "Te", "Te", "Mo", "Te", "Te", "Te", "Te", "Te", "Pt", "Pt", "Pt", "Te", "Te", "Te", "Te", "Te", "Te", "Pt", "Pt", "Pt", "Te", "Te", "Te"], "positions_A": [[2.571, 5.606, 20.59], [2.554, 7.646, 22.385], [2.553, 7.648, 18.786], [0.782, 8.658, 20.587], [0.79, 10.701, 22.384], [0.793, 10.697, 18.786], [6.096, 5.593, 20.59], [6.089, 7.639, 22.382], [6.08, 7.634, 18.799], [4.32, 8.667, 20.59], [4.334, 10.711, 22.383], [4.343, 10.717, 18.804], [0.002, -0.006, 15.098], [3.55, 2.062, 15.089], [-0.025, 4.088, 15.084], [1.176, 2.047, 13.739], [4.714, 4.091, 13.713], [1.177, 6.134, 13.737], [5.898, 2.042, 12.412], [2.348, 4.09, 12.408], [-1.18, 6.14, 12.407], [0.0, 0.0, 9.833], [3.539, 2.043, 9.833], [0.0, 4.086, 9.833], [1.18, 2.043, 8.512], [4.718, 4.086, 8.512], [1.18, 6.129, 8.512], [5.898, 2.043, 7.149], [2.359, 4.086, 7.149], [-1.18, 6.129, 7.149]]}}, {"contact_thickness": "2 layers", "contact_strains": [-0.0072, -0.0072], "area_A2": 97.61, "weight": 0.607, "values": {"electron_barrier_eV": 0.578, "hole_barrier_eV": 0.798, "work_function_of_slab_underside_eV": 4.381, "vacuum_level_change_on_adding_sheet_eV": -0.095, "rigid_work_of_separation_J_per_m2": 0.28, "spacing_between_outer_planes_A": 3.716}, "largest_force_eV_per_A": 0.001, "structure_from_learned_potential": {"cell_A": [[10.616, 0.0, 0.0], [-5.308, 9.194, 0.0], [0.0, 0.0, 29.67]], "symbols": ["Mo", "Te", "Te", "Mo", "Te", "Te", "Mo", "Te", "Te", "Mo", "Te", "Te", "Mo", "Te", "Te", "Mo", "Te", "Te", "Mo", "Te", "Te", "Mo", "Te", "Te", "Mo", "Te", "Te", "Te", "Te", "Te", "Te", "Te", "Te", "Te", "Pt", "Pt", "Pt", "Pt", "Pt", "Pt", "Pt", "Te", "Te", "Te", "Te", "Te", "Te", "Te", "Te", "Te", "Te", "Te", "Te", "Te", "Te", "Pt", "Pt", "Pt", "Pt", "Pt", "Pt", "Pt", "Te", "Te", "Te", "Te", "Te", "Te", "Te"], "positions_A": [[5.345, 2.48, 20.878], [5.349, 4.528, 22.663], [5.355, 4.515, 19.074], [3.581, 5.554, 20.867], [3.574, 7.594, 22.659], [3.576, 7.592, 19.053], [1.799, 8.607, 20.863], [1.807, 10.648, 22.662], [1.798, 10.642, 19.067], [8.876, 2.487, 20.862], [8.882, 4.527, 22.656], [8.884, 4.526, 19.052], [7.116, 5.551, 20.862], [7.103, 7.592, 22.659], [7.102, 7.599, 19.059], [5.337, 8.621, 20.861], [5.337, 10.659, 22.661], [5.342, 10.672, 19.063], [12.414, 2.496, 20.875], [12.422, 4.537, 22.662], [12.435, 4.539, 19.068], [10.648, 5.551, 20.862], [10.647, 7.589, 22.659], [10.636, 7.594, 19.061], [8.871, 8.613, 20.872], [8.877, 10.656, 22.67], [8.874, 10.663, 19.096], [0.004, -0.005, 15.444], [3.798, 1.313, 15.409], [0.737, 3.938, 15.427], [-2.266, 6.565, 15.43], [7.584, 2.653, 15.431], [4.536, 5.263, 15.433], [1.513, 7.888, 15.442], [1.51, 1.752, 14.03], [5.304, 3.076, 14.025], [2.266, 5.698, 14.035], [-0.757, 8.322, 14.022], [-1.522, 4.385, 14.012], [6.063, 7.01, 14.036], [8.339, 0.446, 14.046], [-0.766, 2.188, 12.647], [3.023, 3.509, 12.651], [-0.001, 6.135, 12.636], [-3.038, 8.759, 12.648], [6.816, 4.828, 12.639], [3.784, 7.452, 12.662], [6.068, 0.885, 12.652], [0.0, 0.0, 9.786], [3.792, 1.313, 9.786], [0.758, 3.94, 9.786], [-2.275, 6.567, 9.786], [7.583, 2.627, 9.786], [4.55, 5.254, 9.786], [1.517, 7.881, 9.786], [1.517, 1.751, 8.402], [5.308, 3.065, 8.402], [2.275, 5.692, 8.402], [-0.758, 8.318, 8.402], [-1.517, 4.378, 8.402], [6.066, 7.005, 8.402], [8.341, 0.438, 8.402], [-0.758, 2.189, 7.0], [3.033, 3.502, 7.0], [0.0, 6.129, 7.0], [-3.033, 8.756, 7.0], [6.825, 4.816, 7.0], [3.792, 7.443, 7.0], [6.066, 0.876, 7.0]]}, "structure_after_dft": {"cell_A": [[10.616, 0.0, 0.0], [-5.308, 9.194, 0.0], [0.0, 0.0, 29.67]], "symbols": ["Mo", "Te", "Te", "Mo", "Te", "Te", "Mo", "Te", "Te", "Mo", "Te", "Te", "Mo", "Te", "Te", "Mo", "Te", "Te", "Mo", "Te", "Te", "Mo", "Te", "Te", "Mo", "Te", "Te", "Te", "Te", "Te", "Te", "Te", "Te", "Te", "Pt", "Pt", "Pt", "Pt", "Pt", "Pt", "Pt", "Te", "Te", "Te", "Te", "Te", "Te", "Te", "Te", "Te", "Te", "Te", "Te", "Te", "Te", "Pt", "Pt", "Pt", "Pt", "Pt", "Pt", "Pt", "Te", "Te", "Te", "Te", "Te", "Te", "Te"], "positions_A": [[5.346, 2.478, 20.834], [5.353, 4.53, 22.616], [5.356, 4.512, 19.032], [3.587, 5.553, 20.82], [3.574, 7.595, 22.611], [3.575, 7.592, 19.011], [1.798, 8.602, 20.816], [1.807, 10.645, 22.615], [1.792, 10.64, 19.026], [8.874, 2.484, 20.812], [8.882, 4.528, 22.605], [8.882, 4.526, 19.006], [7.117, 5.553, 20.813], [7.1, 7.594, 22.612], [7.101, 7.602, 19.016], [5.336, 8.624, 20.814], [5.333, 10.664, 22.613], [5.342, 10.675, 19.02], [12.413, 2.498, 20.831], [12.423, 4.543, 22.615], [12.438, 4.538, 19.027], [10.65, 5.55, 20.811], [10.644, 7.587, 22.612], [10.632, 7.593, 19.018], [8.869, 8.612, 20.825], [8.874, 10.658, 22.624], [8.871, 10.665, 19.056], [0.006, -0.012, 15.32], [3.8, 1.306, 15.289], [0.738, 3.937, 15.305], [-2.264, 6.556, 15.308], [7.594, 2.649, 15.308], [4.537, 5.261, 15.308], [1.516, 7.883, 15.316], [1.514, 1.747, 13.906], [5.31, 3.069, 13.903], [2.27, 5.692, 13.906], [-0.753, 8.314, 13.897], [-1.517, 4.379, 13.884], [6.067, 7.004, 13.907], [8.344, 0.439, 13.916], [-0.758, 2.183, 12.55], [3.029, 3.502, 12.556], [0.002, 6.129, 12.539], [-3.032, 8.751, 12.553], [6.822, 4.82, 12.544], [3.79, 7.445, 12.562], [6.074, 0.878, 12.557], [0.0, 0.0, 9.949], [3.792, 1.313, 9.949], [0.758, 3.94, 9.949], [-2.275, 6.567, 9.949], [7.583, 2.627, 9.949], [4.55, 5.254, 9.949], [1.517, 7.881, 9.949], [1.517, 1.751, 8.596], [5.308, 3.065, 8.596], [2.275, 5.692, 8.596], [-0.758, 8.318, 8.596], [-1.517, 4.378, 8.596], [6.066, 7.005, 8.596], [8.341, 0.438, 8.596], [-0.758, 2.189, 7.191], [3.033, 3.502, 7.191], [0.0, 6.129, 7.191], [-3.033, 8.756, 7.191], [6.825, 4.816, 7.191], [3.792, 7.443, 7.191], [6.066, 0.876, 7.191]]}}], "run_times": ["starting structure from the learned potential PET-MAD, 2 runs (30 to 69 atoms): 19 to 23 s each on 16 vCPUs (Intel Xeon).", "r²SCAN+rVV10 relaxation in our DFT code, 2 runs (30 to 69 atoms): 142 to 811 s each on 16 vCPUs (AMD EPYC).", "r²SCAN+rVV10 single point in our DFT code (30 atoms): 99 s on 16 vCPUs (Intel Xeon).", "r²SCAN+rVV10 single points on the whole and its two parts in our DFT code, 2 runs (30 to 69 atoms): 48 to 115 s each on 16 vCPUs (AMD EPYC).", "r²SCAN+rVV10 single point in our DFT code (69 atoms): 133 s on 60 vCPUs (AMD EPYC)."]}